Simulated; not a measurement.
{"material": "TaB₂ on AlN(000-1)", "family": "contacts to nitride semiconductors", "design": {"semiconductor": "AlN", "face": "(000-1)", "contact": "TaB2"}, "name": "TaB₂ on AlN(000-1)", "semiconductor": "AlN", "semiconductor_face": "(000-1)", "contact": "TaB2", "contact_structure": "AlB₂ type", "contact_space_group": "P6/mmm", "spin": "none, so any magnetic order is left out", "terminating_element": null, "segregated_element": null, "method": "Periodic cells of alternating semiconductor and contact, each with two interfaces and its own orientation of the contact, which takes the strain. The learned potential PET-MAD chose each cell's endings and arrangement. Our DFT code then relaxed all but the semiconductor's middle in r²SCAN (PAW, 480 eV). A barrier joins r²SCAN's Fermi level to the bulk's HSE06 band edges through the electrostatic potential in that middle, with spin–orbit coupling in the valence edge. It is the named face's, and the interface energy is the mean of that face's and the opposite one's. The interface energy is against the bulk semiconductor and the strained contact, whose strain energy is the learned potential's, at the chemical potentials given, which are in the middle of any range that is left free, and against the pure element for any added atoms. That with no reservoir has each cell at the potentials that favour it least, of those that the two crystals allow. A relaxation has settled once its forces are under 0.12 eV/Å and the next step promises under 0.03 eV, or once they are under 0.35 eV/Å and two steps have gained under 0.03 eV.", "check_against_measurements": {"summary": "This method failed its comparison with measurements on such contacts. Against published electron barriers of 13 contacts on GaN and AlN, it was 1.16 eV off (root mean square), though studies of n-type and p-type layers differ by more than that among themselves. Within one study, the difference between two contacts was 1.00 eV off, which is worse than the 0.42 eV of predicting none. AlGaN₂, BN, most compounds and interface energies are unchecked. That comparison came before the search was made to favour stoichiometric faces, and a rerun of most of its cases was still worse than predicting none. The calculated gaps of GaN and AlN are 3.15 and 5.61 eV, against a measured 3.43 (Liu et al., MRS Proceedings) and 6.02 (Physical Review B 82, 075208, 2010). So these values are this method's, and aren't known to be a real contact's.", "properties": {}}, "notes": ["with one cell, the barrier is that of the arrangement found, and another search could give a different one", "on this polar face the barrier is rough, as the potential's slope in the semiconductor's middle is followed in a straight line to the face", "every interface is clean and at 0 K; the search lets the outer 3 to 4 Å of each crystal mix, which for a reactive metal can take up most or all of the contact, as that may be only 11 Å thick", "the search is short and can miss the lowest arrangement, and the barriers have no image lowering or band bending", "the k-mesh is shifted to leave out the zone's centre, so states at a band's very edge aren't sampled; a negative barrier means that the Fermi level lies in the band, and its size is rough", "VASP supplied the band edges' small steps from the k-mesh to the true extrema, and the spin–orbit shift", "in choosing the cells, any more or less N than a stoichiometric face has was priced at whichever end of the semiconductor's range of chemical potentials favours it least", "the search could add or remove outer atoms, so the element that meets the contact needn't be the one that usually ends this face"], "electron_barrier_eV": 2.69, "hole_barrier_eV": 2.92, "hse06_band_gap_eV": 5.61, "interface_energy_J_per_m2": 1.53, "interface_energy_with_no_reservoir_J_per_m2": 1.53, "values_are": "means over the cells", "cells_without_a_result": 0, "barrier_standard_error_eV": 0.27, "barrier_standard_error_is": "from the 0.27 eV by which such a contact's cells usually scatter", "chemical_potentials_against_the_elements_eV": {"Al": -1.63, "N": -1.63, "Ta": -1.02, "B": -0.51}, "cells": [{"contact_face": "(0001)", "contact_strains_percent": [0.5, 0.5], "area_angstrom2": 25.1, "formula": "Al27B24N27Ta12", "electron_barrier_eV": 2.69, "hole_barrier_eV": 2.92, "interface_energy_J_per_m2": 1.53, "rough_electron_barrier_at_the_opposite_face_eV": 2.73, "k_mesh": [6, 6, 1], "largest_force_eV_per_angstrom": 0.022, "relaxation_settled": true, "thickest_mixed_layer_angstrom": 0.0, "contact_atoms": 36, "contact_atoms_over_3.6_angstrom_from_the_semiconductors": 27, "structure_from_the_learned_potential": {"lattice_angstrom": [[4.659, 2.69, 0.0], [-4.659, 2.69, 0.0], [-3.106, -0.001, 36.355]], "species": ["Ta", "Ta", "Ta", "B", "B", "B", "B", "B", "B", "Al", "Al", "Al", "N", "N", "N", "Al", "Al", "Al", "N", "N", "N", "Al", "Al", "Al", "N", "N", "N", "Al", "Al", "Al", "N", "N", "N", "Al", "Al", "Al", "N", "N", "N", "Al", "Al", "Al", "N", "N", "N", "Al", "Al", "Al", "N", "N", "N", "Al", "Al", "Al", "N", "N", "N", "Al", "Al", "Al", "N", "N", "N", "Ta", "Ta", "Ta", "B", "B", "B", "B", "B", "B", "Ta", "Ta", "Ta", "B", "B", "B", "B", "B", "B", "Ta", "Ta", "Ta", "B", "B", "B", "B", "B", "B"], "cartesian_positions_angstrom": [[-1.556, 0.898, -14.168], [1.55, 0.898, -14.168], [-0.003, 3.588, -14.168], [-3.106, 1.794, -12.484], [-1.553, 4.483, -12.485], [-0.0, 1.793, -12.485], [1.552, 2.69, -12.479], [-4.66, 2.69, -12.479], [-1.554, 2.69, -12.479], [-1.552, 2.689, -10.251], [0.0, -0.0, -10.251], [1.553, 2.689, -10.251], [1.553, 0.896, -9.669], [-1.554, 0.896, -9.669], [0.0, 3.586, -9.669], [1.552, 0.896, -7.755], [-0.001, 3.586, -7.755], [-1.554, 0.896, -7.755], [-1.554, 2.689, -7.174], [1.552, 2.689, -7.174], [-0.0, -0.001, -7.174], [-1.552, 2.69, -5.268], [0.0, -0.0, -5.268], [1.553, 2.689, -5.268], [1.553, 0.896, -4.683], [-1.553, 0.896, -4.682], [0.0, 3.586, -4.682], [1.553, 0.897, -2.781], [-1.553, 0.897, -2.781], [0.0, 3.586, -2.781], [-1.553, 2.69, -2.193], [0.0, 0.0, -2.193], [1.553, 2.69, -2.193], [-1.553, 2.69, -0.294], [0.0, 0.0, -0.294], [1.553, 2.69, -0.294], [1.553, 0.897, 0.294], [-1.553, 0.897, 0.294], [0.0, 3.586, 0.294], [1.553, 0.897, 2.193], [-1.553, 0.897, 2.193], [0.0, 3.586, 2.193], [-1.553, 2.69, 2.781], [0.0, 0.0, 2.781], [1.553, 2.69, 2.781], [-1.552, 2.69, 4.671], [0.001, 0.0, 4.671], [1.554, 2.69, 4.671], [1.553, 0.896, 5.283], [-1.552, 0.897, 5.283], [0.001, 3.586, 5.283], [-1.552, 0.897, 7.165], [1.553, 0.897, 7.165], [0.0, 3.587, 7.165], [1.554, 2.69, 7.785], [-1.552, 2.69, 7.785], [0.0, 0.0, 7.785], [1.556, 2.69, 9.662], [-1.55, 2.69, 9.662], [-4.656, 2.69, 9.662], [-1.551, 0.896, 10.257], [-3.104, 3.586, 10.257], [0.002, 3.586, 10.257], [1.553, 0.899, 12.338], [-1.553, 0.899, 12.338], [0.0, 3.589, 12.338], [3.104, 1.794, 13.94], [-3.107, 1.794, 13.94], [-0.002, 1.794, 13.94], [1.552, 2.69, 13.941], [-0.001, 0.0, 13.941], [-1.554, 2.69, 13.941], [3.105, 3.586, 15.606], [-0.001, 3.586, 15.606], [1.552, 0.896, 15.606], [1.552, 2.69, 17.257], [-1.554, 2.69, 17.257], [4.658, 2.69, 17.257], [3.104, 1.794, 17.257], [-0.002, 1.794, 17.257], [1.551, 4.484, 17.257], [3.104, 3.587, 18.924], [-0.002, 3.587, 18.924], [1.551, 0.897, 18.924], [1.551, 2.69, 20.568], [-1.555, 2.69, 20.568], [4.657, 2.69, 20.568], [3.104, 1.794, 20.557], [-0.002, 1.794, 20.557], [1.551, 4.484, 20.557]]}, "structure_relaxed_in_r2scan": {"lattice_angstrom": [[4.659, 2.69, 0.0], [-4.659, 2.69, 0.0], [-3.106, 0.009, 36.288]], "species": ["Ta", "Ta", "Ta", "B", "B", "B", "B", "B", "B", "Al", "Al", "Al", "N", "N", "N", "Al", "Al", "Al", "N", "N", "N", "Al", "Al", "Al", "N", "N", "N", "Al", "Al", "Al", "N", "N", "N", "Al", "Al", "Al", "N", "N", "N", "Al", "Al", "Al", "N", "N", "N", "Al", "Al", "Al", "N", "N", "N", "Al", "Al", "Al", "N", "N", "N", "Al", "Al", "Al", "N", "N", "N", "Ta", "Ta", "Ta", "B", "B", "B", "B", "B", "B", "Ta", "Ta", "Ta", "B", "B", "B", "B", "B", "B", "Ta", "Ta", "Ta", "B", "B", "B", "B", "B", "B"], "cartesian_positions_angstrom": [[-1.553, 0.886, -14.158], [1.553, 0.886, -14.158], [-0.0, 3.575, -14.158], [-3.106, 1.785, -12.497], [-1.553, 4.475, -12.497], [-0.0, 1.785, -12.497], [1.553, 2.682, -12.492], [-4.659, 2.682, -12.492], [-1.553, 2.682, -12.492], [-1.553, 2.691, -10.259], [-0.0, 0.002, -10.259], [1.553, 2.692, -10.259], [1.553, 0.898, -9.659], [-1.553, 0.898, -9.659], [-0.0, 3.588, -9.659], [1.553, 0.897, -7.76], [0.0, 3.587, -7.76], [-1.553, 0.898, -7.76], [-1.553, 2.691, -7.17], [1.553, 2.69, -7.17], [-0.0, 0.001, -7.17], [-1.553, 2.69, -5.27], [0.0, 0.0, -5.27], [1.553, 2.69, -5.27], [1.553, 0.897, -4.681], [-1.553, 0.897, -4.681], [-0.0, 3.587, -4.681], [1.553, 0.897, -2.781], [-1.553, 0.897, -2.781], [0.0, 3.586, -2.781], [-1.553, 2.69, -2.193], [0.0, 0.0, -2.193], [1.553, 2.69, -2.193], [-1.553, 2.69, -0.294], [0.0, 0.0, -0.294], [1.553, 2.69, -0.294], [1.553, 0.897, 0.294], [-1.553, 0.897, 0.294], [0.0, 3.586, 0.294], [1.553, 0.897, 2.193], [-1.553, 0.897, 2.193], [0.0, 3.586, 2.193], [-1.553, 2.69, 2.781], [0.0, 0.0, 2.781], [1.553, 2.69, 2.781], [-1.553, 2.69, 4.681], [0.0, 0.001, 4.681], [1.553, 2.69, 4.681], [1.553, 0.897, 5.269], [-1.553, 0.897, 5.269], [0.0, 3.587, 5.269], [-1.553, 0.898, 7.17], [1.553, 0.898, 7.17], [0.0, 3.588, 7.17], [1.553, 2.691, 7.758], [-1.553, 2.691, 7.758], [0.0, 0.001, 7.758], [1.553, 2.69, 9.662], [-1.553, 2.69, 9.662], [-4.659, 2.69, 9.662], [-1.553, 0.896, 10.216], [-3.106, 3.586, 10.216], [0.0, 3.586, 10.216], [1.553, 0.896, 12.311], [-1.553, 0.896, 12.311], [0.0, 3.586, 12.311], [3.106, 1.789, 13.908], [-3.106, 1.789, 13.908], [0.0, 1.789, 13.908], [1.553, 2.689, 13.912], [0.0, -0.001, 13.912], [-1.553, 2.689, 13.912], [3.106, 3.582, 15.61], [0.0, 3.582, 15.61], [1.553, 0.893, 15.61], [1.553, 2.684, 17.215], [-1.553, 2.684, 17.215], [4.659, 2.684, 17.215], [3.106, 1.793, 17.224], [0.0, 1.793, 17.224], [1.553, 4.483, 17.224], [3.106, 3.584, 18.859], [0.0, 3.584, 18.859], [1.553, 0.894, 18.859], [1.553, 2.682, 20.518], [-1.553, 2.682, 20.518], [4.659, 2.682, 20.518], [3.106, 1.798, 20.501], [0.0, 1.798, 20.501], [1.553, 4.488, 20.501]]}}], "run_times": ["structure search with the learned potential PET-MAD, 2 runs (90 to 209 atoms): 677 to 1,137 s each on 16 vCPUs (AMD EPYC).", "r²SCAN relaxation in our DFT code (90 atoms): 108 s on 16 vCPUs (Intel Xeon).", "r²SCAN single point in our DFT code (90 atoms): 250 s on 16 vCPUs (Intel Xeon)."]}